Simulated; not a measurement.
{"formula": "ZnCr2Se4", "space_group": "Fd-3m", "property": "relaxed structure and ground state", "method": {"name": "LAK", "program": "VASP 6.6.1", "in_general": "The crystal is relaxed with density functional theory in VASP, a plane-wave PAW code, using LAK, a meta-GGA functional, with spin. DFT starts from a learned potential's guess (PET-MAD or PET-OMat) where that lies near the starting structure, and from the starting structure too where the guess goes far. A few collinear magnetic orders are tried wherever a moment survives, and the relaxation keeps the starting symmetry unless such an order lowers it. All this is at 0 K, for perfectly ordered crystals, without zero-point energy, spin–orbit coupling, a Hubbard U or long-range dispersion forces. VASP gives the energies, forces and stresses, and our own optimiser moves the atoms and the cell, with the stress corrected for the finite cutoff."}, "structure": {"origin_choice": 2, "cell": {"a": 10.699}, "sites": [["Zn", "8a", 0.125, 0.125, 0.125], ["Cr", "16d", 0.5, 0.5, 0.5], ["Se", "32e", 0.2597, 0.2597, 0.2597]], "relaxed_in": "LAK", "starting_structure": "a calculated one from the Materials Project", "before_relaxation": {"space_group": "Fd-3m", "origin_choice": 2, "cell": {"a": 10.542}, "sites": [["Zn", "8a", 0.125, 0.125, 0.125], ["Cr", "16d", 0.5, 0.5, 0.5], ["Se", "32e", 0.2596, 0.2596, 0.2596]]}}, "values": {"volume_Å3_per_atom": 21.87, "density_g_per_cm3": 5.26, "formation_energy_eV_per_atom": -0.862, "band_gap_eV": 1.0, "least_direct_gap_eV": 1.13, "magnetic_order": "ferromagnetic", "net_spin_moment_μB_per_formula_unit": 6.0, "largest_atomic_spin_moment_μB": 2.96}, "notes_on_the_results": {"notes": ["Relaxed ZnCr₂Se₄: space group Fd-3m, 14 atoms in the primitive cell, 21.87 Å³ per atom, 5.26 g/cm³", "Neighbours: Zn has 4 Se at 2.50 Å [ZnSe₄ tetrahedron]. Cr has 6 Se at 2.58 Å [CrSe₆ octahedron, angles 85 to 95°]. Se has 1 Zn at 2.50 Å and 3 Cr at 2.58 Å. The shortest Cr–Cr distance is 3.78 Å.", "Formation energy: −0.862 eV per atom, from hcp Zn (space group P6_3/mmc), antiferromagnetic bcc Cr (space group Im-3m) and trigonal Se (space group P3_121).", "Magnetism: ferromagnetic, with a net moment of 6.00 μB per formula unit (μ₀M = 0.457 T). The moments within atomic spheres, whose radii are about 0.4 of each atom's shortest bond and so grow with it, are Cr 2.96, Se −0.09 μB.", "This is the lowest state found from six collinear starts. On the structure relaxed from parallel spins, rougher runs with fewer k-points give the states these energies in meV per Cr, by the share of Cr–Cr pairs that are opposed: parallel, 0; 1/4 at 3.78 Å and half at 6.55 Å, +9.6; 1/3 at 3.78 Å and 2/3 at 6.55 Å, +11.6; 2/3 at 3.78 Å and 1/3 at 6.55 Å, +29. With each relaxed and with the full k-points, the best other state lies 8.3 meV per Cr higher. The gap depends on that small lead: on the k-points of the final runs in LAK, the opposed order at +8.3 meV per Cr has a gap about 0.3 eV wider than this one's. The list leaves out further states, from +35 up.", "Band gap (LAK): 1.00 eV, from the top of the valence bands at Γ in the majority spin to the bottom of the conduction bands at Γ in the other. The least direct gap within one spin is 1.13 eV, at Γ."]}, "run_times": {"this_calculation": ["VASP, LAK single point, 9 runs: from 2.3 min (14 atoms, 16 k-points, spin-polarised, light settings) to 14 min (28 atoms, 8 k-points, spin-polarised, light settings) on 4 vCPUs, summing to 70 min.", "VASP, LAK single point (28 atoms, 32 k-points, spin-polarised): 20 min on 16 vCPUs (AMD EPYC).", "The learned potential PET-OMat, finite-difference Hessian to precondition DFT's relaxation, 2 runs: 7 s (14 atoms) and 13 s (28 atoms) on 4 vCPUs.", "VASP, LAK relaxation, 2 runs (spin-polarised): 12 min (14 atoms, 4×4×4 k-mesh, 4 steps) and 74 min (28 atoms, 32 k-points, 5 steps) on 16 vCPUs (AMD EPYC).", "VASP, LAK single point with band energies (14 atoms, 4×4×4 k-mesh, bands at 22 k-points, spin-polarised): 13 min on 16 vCPUs (AMD EPYC).", "Together these used 36 vCPU-hours."]}}